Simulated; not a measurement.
{"material": "amorphous Hf₈₀Ti₁₃Ta₇ oxide", "family": "optical oxide films and glasses", "design": {"base": "Hf", "second": "Ti", "second_percent": 13, "third": "Ta", "third_percent": 7, "fourth": null, "fourth_percent": 0}, "nominal_atomic_percent": {"Hf": 26.36, "O": 67.05, "Ta": 2.31, "Ti": 4.28}, "method": "The learned potential PET-MAD-S 1.6 cooled 6 melts of about 99 atoms (starting temperature 4100 to 4400 K) at 90 to 96 K/ps, with its pressure corrected to DFT's, to 45% of their starting temperature, and then to 300 K in a few ps. r²SCAN+rVV10 then relaxed each glass's atoms and volume at 0 K. Springs kept the hot anions from pairing. So fast a quench leaves more disorder than a real glass has, and the composition may really crystallise or unmix. VASP then calculated the cells in r²SCAN+rVV10 at one k-point, without spin. A cell counts as relaxed if no force is over 0.15 eV/Å. A learned potential proposes how the ions follow a strain or a field, and directions in which it slides are pinned. That can leave one cell's modulus a fifth too high. The moduli are Voigt's averages, an upper bound. Neighbours are counted within 1.32 times the cation's usual distance to its three nearest anions, and their means are over the cations. The mean bond length averages each kind of bond's median. The formation energy is from the elements' crystals and molecules, whose runs had their own cutoff and k-meshes, with no correction. The electrons' responses are plain r²SCAN's. The spectrum is of independent electrons on a finer mesh, with the empty bands raised by HSE06's shift. Tauc's line is fitted where α is 30,000 to 200,000 per cm, and no gap is given where it ends well below the cells' lowest transitions. The index is at 633 nm, from ε∞ in a finite field, with that spectrum's dispersion.", "check_against_measurements": {"summary": "Against measurements on dense films and bulk glasses of oxides and oxynitrides, this method's mean error, and its root-mean-square error in a change, were: density 1% low and 5% (45 cases); Young's modulus 18% low and 21% (29 cases); index 1% high and 3% (34 cases); dielectric constant κ 3% low and 37% (76 cases); Tauc gap 13% low and 23% (31 cases, and 1 with no value). Over amorphous materials of all sorts, they were 1% high and 2% for 50 bond lengths, and 1% high and 13% for 53 coordination numbers. No formation energy or thermal conductivity was compared.", "properties": {"density": {"bar": "met", "least_change_taken_as_resolved": "12%"}, "Young's modulus": {"bar": "missed, with an error in a change of 21% (23% among films), against a bar of 11% and 64% for predicting no change", "least_change_taken_as_resolved": "26%"}, "refractive index": {"bar": "missed, with an error in a change of 4.1% among films, against a bar of 3.5% and 19% for predicting no change", "least_change_taken_as_resolved": "7%"}, "dielectric constant κ": {"bar": "missed, with an error in a change of 37% (45% among films), against a bar of 15% and 90% for predicting no change", "least_change_taken_as_resolved": "57%"}, "Tauc gap": {"bar": "missed, with an error in a change of 23%, against a bar of 9% and 39% for predicting no change", "least_change_taken_as_resolved": "26%"}, "mean bond length": {"bar": "missed, with an error in a change of 2.7% among films, against a bar of 2% and 22% for predicting no change", "least_change_taken_as_resolved": "4%"}, "mean coordination number": {"bar": "missed, with an error in a change of 13% (15% among films), against a bar of 10% and 69% for predicting no change", "least_change_taken_as_resolved": "17%"}}}, "density_g_per_cm3": {"mean": 8.754, "standard_error": 0.073, "cells": 6}, "youngs_modulus_gpa": {"mean": 141.102, "standard_error": 5.879, "cells": 6}, "refractive_index": {"mean": 2.141, "standard_error": 0.019, "cells": 4}, "static_dielectric_constant": {"mean": 19.837, "standard_error": 1.122, "cells": 4}, "tauc_gap_ev": {"mean": 4.228, "standard_error": 0.137, "cells": 4}, "mean_coordination": {"mean": 6.303, "standard_error": 0.062, "cells": 6}, "mean_bond_length_angstrom": {"mean": 2.073, "standard_error": 0.004, "cells": 6}, "formation_energy_ev_per_atom": {"mean": -3.632, "standard_error": 0.01, "cells": 6}, "reuss_lower_bound_on_youngs_modulus_gpa": 114.731, "neighbours": {"Hf": {"O": {"number": 6.455, "median_distance_angstrom": 2.1}}, "O": {"Hf": {"number": 2.537, "median_distance_angstrom": 2.1}, "Ta": {"number": 0.209, "median_distance_angstrom": 1.974}, "Ti": {"number": 0.35, "median_distance_angstrom": 1.936}}, "Ta": {"O": {"number": 5.929, "median_distance_angstrom": 1.974}}, "Ti": {"O": {"number": 5.56, "median_distance_angstrom": 1.936}}}, "spectrum": {"note": "Near and below the gap it includes the defect states that so fast a quench leaves.", "photon_energy_ev": [3.2, 3.7, 4.2, 4.7, 5.2, 5.7, 6.2, 6.7, 7.2], "epsilon_2": [0.0, 0.0, 0.0, 0.148, 0.613, 1.231, 1.819, 2.605, 3.669]}, "notes_on_the_results": {"remarks": ["HSE06's highest filled and lowest empty levels at Γ, which may be a defect's, lie 4.59, 4.50, 4.43, 4.20 eV apart in the cells. It puts the six levels on each side of the gap 1.24 eV further apart, on average, than r²SCAN does.", "Tauc's line is fitted to the cells' mean r²SCAN spectrum of independent electrons, raised by that much, where α is 30,000 to 200,000 cm⁻¹. α first reaches 10,000 cm⁻¹ at 4.70 eV and 100,000 cm⁻¹ at 5.45 eV.", "The cells' own indices are 2.103, 2.189, 2.149, 2.122, and those cells' mean density is 8.766 g/cm³."]}, "run_times": ["melt and quench on the learned potential PET-MAD-S 1.6 (with VASP's single points, to correct its pressure), 6 runs (97 to 101 atoms): 3,005 to 5,341 s each on 4 vCPUs (Intel Xeon).", "r²SCAN+rVV10 relaxation in VASP, 6 runs (97 to 101 atoms): 951 to 4,821 s each on 16 vCPUs (AMD EPYC, Intel Xeon).", "r²SCAN response to a field in VASP, 4 runs (97 to 100 atoms): 890 to 2,576 s each on 16 vCPUs (AMD EPYC, Intel Xeon).", "r²SCAN+rVV10 force constants in VASP, 4 runs (97 to 100 atoms): 530 to 1,018 s each on 16 vCPUs (AMD EPYC, Intel Xeon).", "r²SCAN+rVV10 elastic constants in VASP, 6 runs (97 to 101 atoms): 1,431 to 1,927 s each on 16 vCPUs (AMD EPYC, Intel Xeon).", "HSE06 levels in VASP, 4 runs (97 to 100 atoms): 167 to 371 s each on 16 vCPUs (AMD EPYC, Intel Xeon).", "r²SCAN optical spectrum in VASP, 4 runs (97 to 100 atoms): 557 to 1,183 s each on 16 vCPUs (AMD EPYC)."]}